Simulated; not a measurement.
{"formula": "Sc3MgN", "space_group": "C2/m", "property": "magnetic ground state among collinear orders", "method": {"name": "r²SCAN", "program": "dft", "known_error": "On metals with no moment on V to Ni or in an f shell in our tests, it told rightly whether a magnet has a net moment or is an antiferromagnet in 4 of 7, gave moments to 7 of 18 that have no magnetic order, and made weak magnets' moments several times too large. Its competing phases and elements may have used any of our builds. Put on one zero, their energies agreed within 0.13 meV per atom in nine of ten, but about one magnetic run in fifty ended in another state."}, "notes": ["The moments are spins alone, and a site's is that within a sphere whose radius is about 0.4 of its atom's shortest bond.", "A label such as Sc1 counts that element's sites, in the structure's order."], "caution": "Some of these results are doubtful; see the notes after them.", "values": {"magnetic_order": "antiferromagnetic", "kind_of_order_is_decided_in_this_method": true, "net_moment_μB_per_formula_unit": 0.0, "site_moments_μB": {"Sc1": [0.27, -0.27]}, "list_of_orders": [{"order": "the ground state's order (spins opposed in 2/3 of the Sc1–Sc1 pairs at 3.22 Å)", "energy_meV_per_magnetic_atom": -4.6}, {"order": "parallel spins (0.2 μB on only half of the Sc)", "energy_meV_per_magnetic_atom": -2.2}, {"order": "no moments", "energy_meV_per_magnetic_atom": 0}]}, "structure": {"cell": {"a": 21.232, "b": 3.231, "c": 5.552, "beta": 93.24}, "sites": [["Sc", "4i", 0.061, 0, 0.1856], ["Sc", "4i", 0.1918, 0, 0.5677], ["Sc", "4i", 0.3066, 0, 0.9263], ["Mg", "4i", 0.4353, 0, 0.3065], ["N", "4i", 0.2518, 0, 0.2532]], "relaxed_in": "r²SCAN", "starting_structure": "a calculated one from the Alexandria database"}, "ground_state": {"method": "r²SCAN", "program": "dft", "energy_above_hull_meV_per_atom": 63}, "notes_on_the_results": {"notes": ["By their coarse meshes of k-points, the list's energies can be several meV off.", "Started from a learned potential's guess instead, DFT relaxes the crystal into another form, with space group C2/m and 19.01 Å³ per atom, which is 3 meV per atom lower. That form is antiferromagnetic, with moments of up to 0.47 μB within atomic spheres.", "The crystal lies 63 meV per atom above another structure of this formula, one from Alexandria in space group Pm-3m.", "Spins are opposed in 2/3 of the Sc1–Sc1 pairs at 3.23 Å and in all at 4.46 Å. The spins form (111) layers 1.4 Å apart, two up and two down. Only some starts reach its moments, and DFT often gives such a metal moments that the real one lacks, so this one's may not be real.", "This is the lowest state found from 14 collinear starts. The list's distances and energies, per magnetic atom, are from rougher runs with fewer k-points, on the structure relaxed from parallel spins. With the two compared states relaxed and with the full k-points, this state lies 5.1 meV per magnetic atom below the state without moments. The atoms that count as magnetic here are 1/3 of the Sc."]}}